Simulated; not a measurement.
{"material": "amorphous Al₀.₇Ga₀.₃O₁.₅ on 4H-SiC", "family": "amorphous insulators on GaN and silicon carbide", "design": {"channel": "4H-SiC", "host": "Al", "guest": "Ga", "share": 0.3, "nitrogen": 0}, "what": "one cell of amorphous Al₀.₇Ga₀.₃O₁.₅", "formula": "Al35Ga15O75", "method": "Quenched from the melt with the learned potential PET-MAD, which also gave the vibrations, and relaxed with its cell in r²SCAN (our DFT code). The gap with vibrations is from one snapshot, so its difference from the gap at rest is noisy. A gap is at Γ. It passes over one filled level for every 20 anions, and up to as many empty ones that are spread over fewer than ten atoms. Our DFT code is version 0.2.0, and VASP is version 6.6.1, in our patched build r10. PET-MAD gives forces in two ways, as the gradient of its energy and by a quicker direct prediction, which needn't agree with it. This cell was quenched with the gradient, and the glasses in the method's own check against measurements with the direct forces. The optical permittivity is from r²SCAN in VASP.", "check_against_measurements": {"summary": "Barriers for holes were compared with 18 photoemission values from three groups, mostly of simple oxides on GaN. A change of insulator within one group's values was 0.63 eV off, against 1.03 eV for predicting no change, but among the metal oxides alone it was hardly better than predicting no change. Barriers for electrons failed the same check (1.6 eV off, no better than no change), and oxynitrides, the interface's own dipole and the other properties are unchecked.", "properties": {"barrier for holes": {"bar": "missed, with an error in a change of 0.63 eV, where 0.5 was allowed and predicting no change gives 1.03", "least_change_taken_as_resolved": "0.65 eV"}}, "failed": {"barrier for electrons": "an error in a change of 1.63 eV, against a bar of 0.50 and 1.60 for predicting no change"}}, "known_limit": "Against 12 measured cases on GaN and SiC, ten of this method's conduction edges were within about 0.8 eV, as often high as low. MgO's was about 3 eV too low, and that of an oxide of Al and Ti 1.5 eV too high. So a change in the barrier for electrons between insulators was no better than predicting none.", "caveats": ["By our own rule, a cell is partly crystallised if its cations' strongest Bragg peak is over half a perfect crystal's. Glassy ones have 0.15 to 0.4 of it, and some lie between.", "The hybrid's gaps of these glasses can miss those of real films by about 2 eV either way. Silica's is 9.9 eV against a measured 8.9 (Afanas'ev and Stesmans, 2000), and MgO's barriers on GaN are 2.3 eV for holes and 0.1 for electrons, against a measured 1.2 and 2.8 (Supardan and colleagues, 2019)."], "quench_ps": 13.8, "partly_crystallised": false, "density_g_cm3": 3.689, "optical_permittivity_zz": 2.914, "gap_ev": {"r2scan": 3.662, "hse06": 4.813, "dielectric_dependent_pbe0": 6.499, "dielectric_dependent_pbe0_with_vibrations": 6.28}, "cations": {"Al": {"anions_around": 4.629, "median_bond_angstrom": 1.811}, "Ga": {"anions_around": 4.4, "median_bond_angstrom": 1.889}}, "largest_force_left_ev_angstrom": 0.061, "structure_from_learned_potential": {"lattice_angstrom": [[11.311, 0.0, 0.0], [0.0, 11.311, 0.0], [0.0, 0.0, 11.311]], "sites_fractional": [["O", 0.4548, 0.8337, 0.3091], ["O", 0.992, 0.3753, 0.859], ["O", 0.9084, 0.3484, 0.4347], ["O", 0.9943, 0.0951, 0.4872], ["Al", 0.9661, 0.0786, 0.1279], ["Ga", 0.9067, 0.1894, 0.3993], ["Al", 0.6263, 0.6394, 0.5578], ["Al", 0.8286, 0.4459, 0.1221], ["O", 0.044, 0.1675, 0.7276], ["O", 0.3412, 0.5998, 0.9465], ["Ga", 0.2562, 0.8794, 0.6563], ["Ga", 0.5309, 0.3249, 0.5354], ["Ga", 0.759, 0.9599, 0.2051], ["O", 0.3271, 0.0676, 0.3269], ["O", 0.6328, 0.3548, 0.8211], ["O", 0.7544, 0.0266, 0.5832], ["O", 0.1125, 0.3923, 0.6028], ["Al", 0.523, 0.2795, 0.8982], ["Al", 0.0644, 0.3046, 0.228], ["Al", 0.2205, 0.1177, 0.0504], ["O", 0.3417, 0.7383, 0.6532], ["Al", 0.2653, 0.465, 0.3302], ["Al", 0.7587, 0.187, 0.9845], ["Al", 0.1375, 0.7109, 0.37], ["O", 0.6014, 0.1931, 0.0043], ["Al", 0.3472, 0.6408, 0.5338], ["Al", 0.3293, 0.6874, 0.806], ["Al", 0.3736, 0.6489, 0.0882], ["O", 0.3519, 0.586, 0.228], ["O", 0.937, 0.5558, 0.5045], ["O", 0.6243, 0.1994, 0.5972], ["O", 0.9368, 0.7158, 0.8731], ["O", 0.3043, 0.717, 0.4051], ["Al", 0.0433, 0.0916, 0.8655], ["O", 0.677, 0.4767, 0.5875], ["Ga", 0.2847, 0.4154, 0.6375], ["O", 0.3412, 0.3551, 0.2362], ["O", 0.774, 0.1579, 0.8292], ["Al", 0.3595, 0.0896, 0.4862], ["Ga", 0.673, 0.6755, 0.1359], ["O", 0.6045, 0.9728, 0.7605], ["O", 0.5306, 0.1934, 0.2355], ["O", 0.1035, 0.9437, 0.645], ["Al", 0.6074, 0.4787, 0.7295], ["Al", 0.8101, 0.3659, 0.8309], ["Al", 0.2975, 0.4515, 0.8806], ["Al", 0.8767, 0.653, 0.3897], ["O", 0.5832, 0.6128, 0.2551], ["Ga", 0.6854, 0.5072, 0.328], ["O", 0.8804, 0.8032, 0.4588], ["O", 0.3371, 0.9923, 0.7455], ["O", 0.2585, 0.3228, 0.7743], ["O", 0.8052, 0.338, 0.9892], ["O", 0.2042, 0.7844, 0.8279], ["O", 0.413, 0.3692, 0.9653], ["O", 0.8712, 0.3398, 0.6799], ["O", 0.1386, 0.5558, 0.3508], ["O", 0.3626, 0.1677, 0.0923], ["Al", 0.5156, 0.103, 0.0997], ["O", 0.9839, 0.3975, 0.1274], ["Al", 0.6515, 0.2713, 0.2886], ["Al", 0.6913, 0.0998, 0.7099], ["Ga", 0.8598, 0.8568, 0.8207], ["O", 0.7643, 0.5759, 0.0411], ["O", 0.9727, 0.1828, 0.2476], ["O", 0.4698, 0.9961, 0.9825], ["O", 0.8042, 0.0838, 0.0933], ["Al", 0.9404, 0.7964, 0.1803], ["O", 0.1454, 0.3453, 0.3507], ["O", 0.7045, 0.9344, 0.3751], ["O", 0.717, 0.7813, 0.8589], ["O", 0.8713, 0.8551, 0.665], ["O", 0.4659, 0.4084, 0.6569], ["O", 0.4935, 0.6322, 0.4755], ["Al", 0.3089, 0.3286, 0.0834], ["O", 0.1972, 0.4107, 0.994], ["O", 0.5923, 0.9839, 0.1806], ["O", 0.9855, 0.9451, 0.885], ["Al", 0.5549, 0.947, 0.3298], ["Al", 0.0967, 0.0929, 0.5965], ["O", 0.7267, 0.6297, 0.4379], ["O", 0.8302, 0.5537, 0.2589], ["Al", 0.4682, 0.0099, 0.8238], ["O", 0.3136, 0.8016, 0.079], ["O", 0.2462, 0.1466, 0.5946], ["O", 0.9285, 0.9487, 0.2109], ["O", 0.1841, 0.8471, 0.2878], ["Ga", 0.0017, 0.8322, 0.5688], ["Al", 0.7658, 0.8764, 0.5338], ["Al", 0.0526, 0.3353, 0.9967], ["O", 0.7422, 0.1699, 0.3682], ["Ga", 0.4575, 0.8405, 0.9998], ["Al", 0.1811, 0.8635, 0.1369], ["Al", 0.5958, 0.7924, 0.7507], ["Al", 0.3874, 0.2133, 0.2964], ["O", 0.1324, 0.0071, 0.1048], ["O", 0.3126, 0.9391, 0.5108], ["O", 0.6033, 0.3765, 0.3951], ["Ga", 0.8319, 0.4381, 0.5571], ["Al", 0.3129, 0.8813, 0.3691], ["O", 0.5709, 0.6314, 0.7171], ["O", 0.5187, 0.0384, 0.4514], ["Al", 0.6613, 0.0944, 0.4808], ["O", 0.4535, 0.1683, 0.8127], ["O", 0.307, 0.4909, 0.4899], ["O", 0.1198, 0.7413, 0.5221], ["O", 0.7809, 0.797, 0.1519], ["O", 0.4088, 0.2424, 0.4532], ["Al", 0.4514, 0.6727, 0.3274], ["Ga", 0.0729, 0.7948, 0.9119], ["O", 0.458, 0.8015, 0.8398], ["O", 0.7708, 0.5168, 0.7942], ["O", 0.524, 0.7119, 0.0681], ["Ga", 0.2923, 0.161, 0.7598], ["O", 0.6474, 0.7947, 0.5972], ["O", 0.1989, 0.1123, 0.8964], ["Al", 0.0259, 0.3259, 0.7157], ["Ga", 0.0558, 0.4473, 0.4546], ["Ga", 0.7955, 0.6349, 0.8932], ["O", 0.9925, 0.7128, 0.2957], ["O", 0.0618, 0.7816, 0.0757], ["O", 0.1623, 0.2483, 0.1175], ["O", 0.7152, 0.3754, 0.2014], ["O", 0.2874, 0.5413, 0.7492], ["O", 0.993, 0.1713, 0.9917]]}, "structure_after_r2scan": {"lattice_angstrom": [[11.236, 0.016, 0.05], [0.016, 11.258, -0.24], [0.05, -0.24, 11.358]], "sites_fractional": [["O", 0.4597, 0.8301, 0.3078], ["O", 0.9931, 0.3777, 0.8621], ["O", 0.9143, 0.3514, 0.4354], ["O", 0.0046, 0.0963, 0.4825], ["Al", 0.966, 0.0782, 0.121], ["Ga", 0.9154, 0.1898, 0.3986], ["Al", 0.6217, 0.631, 0.5622], ["Al", 0.8283, 0.4435, 0.1222], ["O", 0.0477, 0.1702, 0.7291], ["O", 0.3452, 0.604, 0.9449], ["Ga", 0.2516, 0.8771, 0.6456], ["Ga", 0.5316, 0.3167, 0.5302], ["Ga", 0.7532, 0.9598, 0.1893], ["O", 0.3595, 0.0464, 0.3113], ["O", 0.6281, 0.3536, 0.8193], ["O", 0.7501, 0.0173, 0.5814], ["O", 0.1132, 0.3935, 0.6043], ["Al", 0.5206, 0.2767, 0.8947], ["Al", 0.0632, 0.3075, 0.2254], ["Al", 0.2294, 0.1175, 0.048], ["O", 0.3422, 0.7395, 0.6545], ["Al", 0.2657, 0.4637, 0.3333], ["Al", 0.7581, 0.1871, 0.9796], ["Al", 0.1365, 0.7126, 0.3701], ["O", 0.5991, 0.193, 0.9994], ["Al", 0.3472, 0.6404, 0.5325], ["Al", 0.3313, 0.6922, 0.8089], ["Al", 0.3788, 0.6558, 0.0863], ["O", 0.3545, 0.5903, 0.2219], ["O", 0.9379, 0.5616, 0.5096], ["O", 0.6253, 0.1949, 0.591], ["O", 0.9368, 0.7138, 0.8819], ["O", 0.3054, 0.7156, 0.4062], ["Al", 0.0469, 0.0916, 0.8631], ["O", 0.6763, 0.4741, 0.5897], ["Ga", 0.2854, 0.4156, 0.6389], ["O", 0.3488, 0.3588, 0.2389], ["O", 0.7717, 0.1641, 0.8224], ["Al", 0.3662, 0.0872, 0.4851], ["Ga", 0.6722, 0.6735, 0.1367], ["O", 0.6062, 0.9717, 0.767], ["O", 0.5453, 0.1725, 0.2378], ["O", 0.1002, 0.9507, 0.6496], ["Al", 0.6045, 0.4751, 0.731], ["Al", 0.8051, 0.36, 0.829], ["Al", 0.2959, 0.4562, 0.8822], ["Al", 0.874, 0.6525, 0.3937], ["O", 0.5862, 0.6085, 0.254], ["Ga", 0.6853, 0.5037, 0.3278], ["O", 0.8702, 0.8072, 0.4692], ["O", 0.3331, 0.991, 0.7348], ["O", 0.2578, 0.3254, 0.7757], ["O", 0.8023, 0.338, 0.987], ["O", 0.2036, 0.7861, 0.8313], ["O", 0.4098, 0.3671, 0.9653], ["O", 0.8738, 0.341, 0.6789], ["O", 0.1374, 0.5563, 0.351], ["O", 0.3648, 0.1762, 0.1091], ["Al", 0.5111, 0.1033, 0.087], ["O", 0.9833, 0.3983, 0.1282], ["Al", 0.6608, 0.2654, 0.2912], ["Al", 0.682, 0.1003, 0.7064], ["Ga", 0.8594, 0.8553, 0.839], ["O", 0.7665, 0.5709, 0.0439], ["O", 0.9736, 0.1842, 0.2431], ["O", 0.4349, 0.0089, 0.9757], ["O", 0.7992, 0.0807, 0.0838], ["Al", 0.9411, 0.7972, 0.1847], ["O", 0.1475, 0.3442, 0.3482], ["O", 0.6839, 0.9658, 0.3368], ["O", 0.7162, 0.778, 0.8692], ["O", 0.8759, 0.8529, 0.6835], ["O", 0.4633, 0.4033, 0.6518], ["O", 0.4934, 0.6292, 0.4741], ["Al", 0.3074, 0.34, 0.086], ["O", 0.1963, 0.4218, 0.9987], ["O", 0.5668, 0.9629, 0.142], ["O", 0.9877, 0.9464, 0.8947], ["Al", 0.5262, 0.9727, 0.3072], ["Al", 0.1023, 0.0964, 0.5952], ["O", 0.7251, 0.6248, 0.4436], ["O", 0.8311, 0.5528, 0.2611], ["Al", 0.4595, 0.9966, 0.8206], ["O", 0.3205, 0.8086, 0.0858], ["O", 0.2521, 0.1521, 0.5925], ["O", 0.9269, 0.9519, 0.2023], ["O", 0.183, 0.8454, 0.2892], ["Ga", 0.9995, 0.8394, 0.5717], ["Al", 0.7675, 0.8643, 0.5717], ["Al", 0.0553, 0.3377, 0.9961], ["O", 0.7513, 0.1775, 0.3785], ["Ga", 0.4712, 0.859, 0.0235], ["Al", 0.1844, 0.8675, 0.1403], ["Al", 0.5936, 0.7854, 0.7649], ["Al", 0.3933, 0.2096, 0.2835], ["O", 0.1386, 0.0109, 0.1051], ["O", 0.2993, 0.9436, 0.502], ["O", 0.5997, 0.3739, 0.3921], ["Ga", 0.835, 0.4407, 0.5608], ["Al", 0.3162, 0.8739, 0.3652], ["O", 0.5604, 0.626, 0.7249], ["O", 0.5176, 0.0313, 0.4614], ["Al", 0.6672, 0.0797, 0.4689], ["O", 0.4561, 0.1629, 0.8059], ["O", 0.3038, 0.491, 0.4912], ["O", 0.1206, 0.7492, 0.5233], ["O", 0.7825, 0.7944, 0.1488], ["O", 0.4069, 0.237, 0.4411], ["Al", 0.4551, 0.6717, 0.3261], ["Ga", 0.075, 0.7923, 0.919], ["O", 0.4588, 0.813, 0.8504], ["O", 0.767, 0.5134, 0.796], ["O", 0.5298, 0.7129, 0.0645], ["Ga", 0.2952, 0.1622, 0.758], ["O", 0.6463, 0.7832, 0.6139], ["O", 0.202, 0.1174, 0.8961], ["Al", 0.0282, 0.3291, 0.718], ["Ga", 0.0581, 0.4495, 0.458], ["Ga", 0.7968, 0.6304, 0.8994], ["O", 0.9884, 0.7188, 0.303], ["O", 0.0653, 0.7807, 0.0813], ["O", 0.1644, 0.2537, 0.1113], ["O", 0.7191, 0.368, 0.2024], ["O", 0.2856, 0.5436, 0.7516], ["O", 0.991, 0.1724, 0.9902]]}, "run_times": ["r²SCAN and HSE06 on the channel's crystal in our DFT code (8 atoms): 8 s on 16 vCPUs (Intel Xeon).", "melt and quench of the insulator on the channel with PET-MAD, 10 runs (295 atoms): 1,167 to 4,394 s each on 16 vCPUs (AMD EPYC).", "r²SCAN relaxation of the stack in our DFT code, 10 runs (391 atoms): 156 to 462 s each on 16 vCPUs (AMD EPYC, Intel Xeon).", "melt, quench and vibrations of the glass with PET-MAD, on its energy's gradient, 6 runs (125 atoms): 5,572 to 5,765 s each on 4 vCPUs (AMD EPYC).", "r²SCAN relaxation of the glass in our DFT code, 6 runs (125 atoms): 160 to 303 s each on 16 vCPUs (AMD EPYC, Intel Xeon).", "levels of the glass in our DFT code, once with HSE06 and twice with dielectric-dependent PBE0, 6 runs (125 atoms): 225 to 389 s each on 16 vCPUs (AMD EPYC, Intel Xeon)."]}